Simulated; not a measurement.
{"formula": "CaMo6Se8", "space_group": "R-3", "property": "orbital make-up of the electronic states", "method": {"name": "r²SCAN, with Löwdin's projections of the states", "program": "our DFT code", "known_error": "In our tests on 61 crystals, our DFT code and VASP agreed within 0.05 eV on a centre and 1 point on a share nine times in ten, but another choice of orbitals often changes a share by 10 to 60% of itself, and typically moves a centre by 0.1 eV, or by 0.3 for an early metal's d and 0.7 for a metal's p."}, "notes": ["Our DFT code projects the states on free atoms' orbitals, made orthogonal by Löwdin's method, and our own script averages over energy, so counts and shares are approximate.", "A shell's centre is the mean energy of the middle 80% of its filled states, over all its element's atoms, and its marks are the means around their 10% and 90% points. Its count includes its share of the bonds, so a formally empty shell has one too.", "Energies are from the Fermi level, and states are counted down to −17 eV. A shell may have gaps between its marks, so its centre is a mean and needn't be a level. Weight in a distant band can pull a mark far out, and the centre too.", "Densities of states are of both spins, and are converged to about 5%, except beside narrow peaks and in dips. Those at the Fermi level are averaged over about 0.1 eV, so beside a steep edge they take in its tail.", "The rest of the states lies in shells that aren't named, such as most elements' outer s, or in no orbital, as between the atoms. Most metals' empty p shells aren't projected on, so their neighbours' counts and shares take in part of that weight.", "The empty d shell of Ca is projected on for the shares, and not for the counts.", "The d shell of Ca is wide enough to take in part of the neighbours' states, so its weight at the Fermi level can be too high.", "These states are calculated without spin–orbit coupling, which would split Se 4p."], "structure": {"cell": {"a": 9.608, "c": 11.897}, "sites": [["Ca", "3a", 0, 0, 0], ["Mo", "18f", 0.0157, 0.1669, 0.4069], ["Se", "6c", 0, 0, 0.239], ["Se", "18f", 0.0017, 0.3736, 0.251]], "relaxed_in": "r²SCAN", "starting_structure": "a calculated one from the Alexandria database"}, "values": {"filled_shells": {"Mo 4d": {"electrons_per_atom": 5.2, "centre_eV": -2.46, "lower_mark_eV": -6.0, "upper_mark_eV": -0.6}, "Se 4p": {"electrons_per_atom": 4.5, "centre_eV": -3.39, "lower_mark_eV": -5.4, "upper_mark_eV": -1.2}}, "states_at_the_fermi_level_per_eV_per_atom": 0.55, "mean_states_per_eV_per_atom_in_ranges_from_the_fermi_level": {"−1.5 to 0 eV": 0.72, "−0.3 to 0 eV": 0.44, "0 to 0.3 eV": 0.44, "0 to 1.5 eV": 0.088}, "shares_at_the_fermi_level_percent": {"Mo 4d": 64, "Se 4p": 31, "Ca 3d": 1, "the rest": 4}, "states_at_the_fermi_level_per_eV_per_atom_of_its_element": {"Ca 3d": 0.1, "Mo 4d": 0.88, "Se 4p": 0.32}}, "ground_state": {"method": "r²SCAN", "program": "our DFT code", "energy_above_hull_meV_per_atom": 6, "magnetic_order": "none"}, "notes_on_the_results": {"notes": ["Within 1.5 eV of the Fermi level the density of states, per eV and atom and averaged over about 0.1 eV, is highest (1.16) at −1.25 eV. Unaveraged, it is under 0.002, as in a gap or a very light band, from about +0.27 to +1.57 eV.", "The remaining notes are on the crystal's structure and ground state.", "The ground state's Fermi level lies about 0.3 eV below a gap of about 1.3 eV, with 2 holes between them for every 15 atoms."]}, "run_times": {"this_property": ["Our DFT code, r²SCAN single point with density of states, 2 runs (15 atoms, 5×5×5 k-mesh, 10×10×10 k-mesh for the density of states): 68 to 87 s each on 16 vCPUs (Intel Xeon).", "Of these, the runs added for the analysis of the shells (methods run: r²SCAN) used 18 vCPU-minutes.", "Of these, the runs added for the analysis of the Fermi level (methods run: r²SCAN) used 23 vCPU-minutes.", "A calculation may also rest on runs that weren't added for it."]}}